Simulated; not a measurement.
{"formula": "Ag5Au6Zn", "space_group": "Cmmm", "property": "electric field gradients and quadrupole couplings", "method": {"name": "r²SCAN", "program": "dft", "known_error": "These runs use's own PAW data, which differ from the ground state's."}, "notes": ["The gradients are for atoms at rest. Vzz is the tensor's principal value of largest size. A coupling is the size of eQVzz/h, for the isotope's tabulated quadrupole moment Q (Stone, IAEA, INDC(NDS)-0833, 2021). A site's number counts its element's sites in the structure's order.", "Spin–orbit coupling is left out, which can move the gradients at and beside Au. In our tests it moved some heavy elements' by next to nothing, and Bi's in Bi₂Se₃ by over half."], "caution": "Some of these results are doubtful; see the notes after them.", "structure": {"cell": {"a": 4.065, "b": 12.314, "c": 8.196}, "sites": [["Ag", "2a", 0, 0, 0], ["Ag", "4i", 0, 0.3337, 0], ["Ag", "4j", 0, 0.3343, 0.5], ["Au", "4l", 0, 0.5, 0.2593], ["Au", "8n", 0, 0.1649, 0.2531], ["Zn", "2d", 0, 0, 0.5]], "relaxed_in": "r²SCAN", "starting_structure": "a calculated one from the Alexandria database"}, "values": {"sites": {"Ag1": {"Vzz_1e21_V_per_m2": -2.37, "asymmetry": 0.8}, "Ag2": {"Vzz_1e21_V_per_m2": -2.2, "asymmetry": 0.48}, "Ag3": {"Vzz_1e21_V_per_m2": -3.59, "asymmetry": 0.04}, "Au1": {"Vzz_1e21_V_per_m2": 7.95, "asymmetry": 0.7, "Vzz_axis": "along c", "isotope": "197Au", "quadrupole_coupling_size_MHz": 105, "highest_NQR_line_MHz": 56.7}, "Au2": {"Vzz_1e21_V_per_m2": 6.26, "asymmetry": 0.34, "Vzz_axis": "at 32° to its shortest bond (to Zn)", "isotope": "197Au", "quadrupole_coupling_size_MHz": 82.8, "highest_NQR_line_MHz": 42.2}, "Zn": {"Vzz_1e21_V_per_m2": -1.14, "asymmetry": 0.33, "isotope": "67Zn", "quadrupole_coupling_size_MHz": 3.37, "highest_NQR_line_MHz": 0.989}}}, "ground_state": {"method": "r²SCAN", "program": "dft", "energy_above_hull_meV_per_atom": 12, "magnetic_order": "none"}, "notes_on_the_results": {"notes": ["By Löwdin's projections in the DFT code, Au1's d orbitals hold 9.79 electrons, and dxy + dx²−y² − (dxz + dyz)/2 − dz² is −0.01, with z along the axis of Vzz; Au2's d orbitals hold 9.79 electrons, and dxy + dx²−y² − (dxz + dyz)/2 − dz² is −0.01, with z along the axis of Vzz. These counts move charge from anions to cations, so they compare only between sites with like neighbours, and to about 0.03 electron. A positive imbalance makes Vzz more positive, but uneven p orbitals, which aren't counted, often outweigh it.", "The gradient at Au1 and Au2 is less sure than the known error says. Those of linear gold(I) were 11 to 38% too small, and those of square-planar gold(III) up to 1.9 mm/s off, most of all where the measured one is near zero.", "At Ag1, Ag2, Ag3 and Zn, a coarser mesh of k-points may change the gradient by up to a quarter, or by 0.04 × 10²¹ V/m² where it is small.", "Where the asymmetry is near 1, Vzz's sign and axis say little.", "The remaining notes are on the crystal's structure and ground state.", "The crystal's relaxation began in space group P2/m with 12 atoms in the primitive cell, and ended within 0.03 Å of the higher symmetry of space group Cmmm."]}, "run_times": {"this_property": ["r²SCAN single point with electric field gradients (12 atoms, 960 k-points): 2.3 min on 4 vCPUs (Intel Xeon).", "r²SCAN single point with electric field gradients on a coarser k-mesh as a check (12 atoms, 432 k-points): 71 s on 4 vCPUs (Intel Xeon).", "r²SCAN single point (12 atoms, 432 k-points): 48 s on 4 vCPUs (AMD EPYC).", "Together these used 17 vCPU-minutes."]}}